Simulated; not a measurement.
{"formula": "La8P4Se3", "space_group": "C2/m", "property": "orbital make-up of the electronic states", "method": {"name": "r²SCAN+rVV10, with Löwdin's projections of the states", "program": "our DFT code", "known_error": "In our tests on 61 crystals, our DFT code and VASP agreed within 0.05 eV on a centre and 1 point on a share nine times in ten, but another choice of orbitals often changes a share by 10 to 60% of itself, and typically moves a centre by 0.1 eV, or by 0.3 for an early metal's d and 0.7 for a metal's p."}, "notes": ["Our DFT code projects the states on free atoms' orbitals, made orthogonal by Löwdin's method, and our own script averages over energy, so counts and shares are approximate.", "A shell's centre is the mean energy of the middle 80% of its filled states, over all its element's atoms, and its marks are the means around their 10% and 90% points. Its count includes its share of the bonds, so a formally empty shell has one too.", "Energies are from the Fermi level, and states are counted down to −12 eV, or −17 for La 5d, P 3p and Se 4p. A shell may have gaps between its marks, so its centre is a mean and needn't be a level. Weight in a distant band can pull a mark far out, and the centre too.", "Densities of states are of both spins, and are converged to about 5%, except beside narrow peaks and in dips. Those at the Fermi level are averaged over about 0.1 eV, so beside a steep edge they take in its tail.", "The rest of the states lies in shells that aren't named, such as most elements' outer s, or in no orbital, as between the atoms. Most metals' empty p shells aren't projected on, so their neighbours' counts and shares take in part of that weight.", "The d shell of La is wide enough to take in part of the neighbours' states, so its weight in the filled states and at the Fermi level can be too high.", "The f shell of La is empty in the free atom, so its count is mixed in from other states, and its weight in the filled states and at the Fermi level depends much on the projection.", "These states are calculated without spin–orbit coupling, which would split Se 4p."], "values": {"filled_shells": {"La 5d": {"electrons_per_atom": 2.0, "centre_eV": null, "lower_mark_eV": null, "upper_mark_eV": -0.2}, "La 4f": {"electrons_per_atom": 0.2, "centre_eV": -2.29, "lower_mark_eV": -4.9, "upper_mark_eV": -0.2}, "P 3p": {"electrons_per_atom": 3.8, "centre_eV": -2.55, "lower_mark_eV": -3.3, "upper_mark_eV": -1.9}, "Se 4p": {"electrons_per_atom": 4.4, "centre_eV": -4.15, "lower_mark_eV": -4.9, "upper_mark_eV": -3.3}}, "states_at_the_fermi_level_per_eV_per_atom": 0.53, "mean_states_per_eV_per_atom_in_ranges_from_the_fermi_level": {"−1.5 to 0 eV": 0.27, "−0.3 to 0 eV": 0.76, "0 to 0.3 eV": 0.44, "0 to 1.5 eV": 0.73}, "shares_at_the_fermi_level_percent": {"La 5d": 77, "La 4f": 9, "P 3p": 4, "Se 4p": 2, "the rest": 8}, "states_at_the_fermi_level_per_eV_per_atom_of_its_element": {"La 5d": 0.77, "La 4f": 0.088, "P 3p": 0.084, "Se 4p": 0.055}}, "structure": {"cell": {"a": 12.054, "b": 12.087, "c": 8.519, "beta": 134.79}, "sites": [["La", "4g", 0, 0.2445, 0], ["La", "4h", 0, 0.2445, 0.5], ["La", "4i", 0.2375, 0, 0.486], ["La", "4i", 0.2429, 0, 0.9909], ["P", "2a", 0, 0, 0], ["P", "2c", 0, 0, 0.5], ["P", "4e", 0.25, 0.25, 0], ["Se", "2d", 0, 0.5, 0.5], ["Se", "4f", 0.25, 0.25, 0.5]], "relaxed_in": "r²SCAN+rVV10", "starting_structure": "a calculated one from the Alexandria database"}, "ground_state": {"method": "r²SCAN+rVV10", "program": "our DFT code", "energy_above_hull_meV_per_atom": 45, "magnetic_order": "none"}, "notes_on_the_results": {"notes": ["Part of La 5d lies far down, among the s bands, which pull its lower mark down to −7.9 eV, and can pull its centre too, which comes out at −2.65 eV, so neither is given as a value.", "Within 1.5 eV of the Fermi level the density of states, per eV and atom and averaged over about 0.1 eV, is highest (1.42) at the upper end of that range. Unaveraged, it is under 0.002, as in a gap or a very light band, from about −1.38 to −1.18 eV."]}, "run_times": {"this_property": ["Our DFT code, r²SCAN+rVV10 single point with density of states (15 atoms, 150 k-points, 1,100-point k-mesh for the density of states): 1.8 min on 16 vCPUs (AMD EPYC)."]}}